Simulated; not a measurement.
{"formula": "MgZrNi2Sb2", "space_group": "I-42d", "property": "piezoelectric response", "method": {"name": "r²SCAN, from the Berry phases and stresses of strained cells, the Born charges and the vibrations at Γ, at 0 K", "program": "dft", "known_error": "In our tests of r²SCAN on three crystals like wurtzite, d₃₃ was 2 to 20% from the measured one, and a soft crystal's coefficients, or those whose electrons' and atoms' parts largely cancel, can be much further off."}, "notes": ["The coefficients are the independent ones of one domain, in Voigt's notation, with x along a and y in the plane of a and b. e is for a held strain, and d for a free crystal. Both change sign in the inverted crystal.", "The values leave out spin–orbit coupling."], "caution": "The crystal's structure or ground state is in some doubt; see the notes after the results.", "values": {"largest_longitudinal_e_C_per_m2": 0.15, "largest_longitudinal_d_pC_per_N": 1.1, "largest_shear_d_pC_per_N": 2.2, "size_of_hydrostatic_d_pC_per_N": 0.0, "largest_longitudinal_g_mV_m_per_N": 5.3, "largest_thickness_coupling_k2_percent": 0.1, "largest_shear_thickness_coupling_k2_percent": 0.1, "largest_clamped_film_e31f_C_per_m2": 0.16, "largest_harvesting_figure_GPa": 0.12, "e_C_per_m2": {"e14": 0.13, "e36": 0.14}, "d_pC_per_N": {"d14": 1.8, "d36": 2.2}, "elastic_constants_GPa": {"C11": 215, "C12": 64.0, "C13": 61.1, "C33": 211, "C44": 69.2, "C66": 65.7}}, "structure": {"cell": {"a": 6.079, "c": 12.156}, "sites": [["Mg", "4a", 0, 0, 0], ["Zr", "4b", 0, 0, 0.5], ["Ni", "8d", 0.261, 0.25, 0.125], ["Sb", "8c", 0, 0, 0.2457]], "relaxed_in": "r²SCAN", "starting_structure": "a calculated one from the Open Quantum Materials Database"}, "ground_state": {"method": "r²SCAN", "program": "dft", "energy_above_hull_meV_per_atom": 0, "magnetic_order": "none"}, "notes_on_the_results": {"notes": ["The longitudinal e is largest in size along (x, y, z) = (0.58, 0.58, 0.58), at +0.15 C/m². Of that, −0.03 comes from the electrons with the atoms held, and +0.18 from the atoms' shifts, to which the vibration at 230 cm⁻¹ (45% Zr, 35% Ni and 12% Mg, by kinetic energy) gives +0.19.", "A plate's most nearly longitudinal thickness vibration has a coupling k² of up to 0.1%, with the plate's normal along (x, y, z) = (0.58, 0.58, 0.58). Along it, the static permittivity with the cell held is 23.6, and the stiffness against stretching is 203 GPa. A shear thickness vibration's k² is up to 0.1%, with the normal along (x, y, z) = (0.71, 0.00, 0.70). Its motion is along (x, y, z) = (0.00, 1.00, 0.00), with an e of 0.13 C/m² in size and a stiffness at zero field of 67.4 GPa. The static permittivity along that normal is 23.5.", "In a film that its substrate holds in the plane, the transverse coefficient e₃₁,f, which is the charge on its faces for a stretch in the plane, is up to 0.16 C/m² in size, with the film's normal along (x, y, z) = (0.39, 0.39, 0.83). With that normal, e₃₁,f is −0.16 C/m² for a stretch along (x, y, z) = (0.71, −0.71, 0.00), against −0.01 for one across that. Of the −0.16, +0.02 comes from the electrons with the atoms held, and −0.18 from the atoms' shifts, to which the vibration at 250 cm⁻¹ (85% Mg and 10% Ni, by kinetic energy) gives −0.19. The harvesting figure e₃₁,f²/ε is up to 0.12 GPa, with the normal along (x, y, z) = (0.39, 0.39, 0.84), where the film's relative permittivity is 23.4.", "In size, the largest longitudinal d is 1.1 pC/N, along (x, y, z) = (0.58, 0.58, 0.58). The largest voltage coefficient g of a plate with electrodes on its faces, which is d over the free crystal's permittivity, both along its normal, is 5.3 mV m/N, along (x, y, z) = (0.58, 0.58, 0.58). The largest shear coefficient of any cut is 2.2 pC/N in size, with the field along c, and the shear in the plane normal to the field. The crystal isn't polar, so an equal pressure on all sides gives no polarisation.", "The remaining notes are on the crystal's structure and ground state.", "Without spin–orbit coupling, a narrow gap in r²SCAN of a compound of Sb, Te, Hg or Tl can be too wide as well as too narrow."]}, "run_times": {"this_property": ["r²SCAN DFPT Γ-point phonons, permittivity and Born charges with their ground state (12 atoms, 200 k-points, further k-points of its own for the field's response): 99 s on 16 vCPUs (AMD EPYC).", "r²SCAN single point with Berry-phase polarisation (12 atoms, 8×8×8 k-mesh): 58 s on 4 vCPUs (Intel Xeon).", "r²SCAN single point with Berry-phase polarisation, 4 runs (12 atoms, 8×8×8 k-mesh): 13 to 25 s each on 16 vCPUs (AMD EPYC), summing to 77 s.", "Together these used 51 vCPU-minutes."]}}